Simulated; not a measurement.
{"formula": "Ba3TeS2", "space_group": "Immm", "property": "Bader charges", "method": {"name": "r²SCAN+rVV10, with Bader's analysis of the density", "program": "our DFT code", "known_error": "In our tests on over 100 crystals, our DFT code's and VASP's mean charges of an element differed by 0.01 e in the median, and by about 0.3 e at most, in perchlorates, where our DFT code's match a calculation with all the electrons."}, "notes": ["A Bader charge is not an oxidation state: in a salt it's usually smaller, and in an alloy it also counts how the atoms share the space.", "Our own script averages the atoms' charges, and gives any maximum of the density on a bond between two like atoms of a non-metal or metalloid to those atoms.", "The values leave out spin–orbit coupling.", "The remaining notes are on the crystal's structure and ground state.", "The gap in r²SCAN+rVV10 is typically 20 to 30% too narrow, by our tests.", "With spin–orbit coupling a gap in r²SCAN+rVV10 is usually too narrow, so it needn't be nearer the real one than the gap without."], "caution": "The crystal's structure or ground state is in some doubt; see the notes after the results.", "structure": {"cell": {"a": 4.641, "b": 6.661, "c": 14.014}, "sites": [["Ba", "2a", 0, 0, 0], ["Ba", "4i", 0, 0, 0.3182], ["Te", "2d", 0.5, 0, 0.5], ["S", "4j", 0.5, 0, 0.165]], "relaxed_in": "r²SCAN+rVV10", "starting_structure": "a calculated one from the Alexandria database"}, "values": {"mean_charges_e": {"Ba": 1.44, "Te": -1.38, "S": -1.48}, "mean_basin_volumes_Å3": {"Ba": 28.6, "Te": 51.7, "S": 39.6}}, "ground_state": {"method": "r²SCAN+rVV10", "program": "our DFT code", "energy_above_hull_meV_per_atom": 45, "magnetic_order": "none"}, "notes_on_the_results": {"notes": ["The remaining notes are on the crystal's structure and ground state.", "Another structure of this formula, one from OQMD in space group P-3m1, lies 18 meV per atom below the crystal."]}, "run_times": {"this_property": ["Our DFT code, r²SCAN+rVV10 single point with Bader charges (6 atoms, 200 k-points): 19 s on 4 vCPUs (AMD EPYC)."]}}